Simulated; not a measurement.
{"formula": "GdPdBi", "space_group": "F-43m", "property": "the elastic constants, and the bulk, shear and Young's moduli", "method": {"name": "small strains, starting from the crystal as relaxed in optB86b-vdW", "program": "VASP 6.6.1", "run_in": "optB86b-vdW", "as_run": ["VASP strained the relaxed crystal, in optB86b-vdW."], "in_general": "The cell is strained slightly along each independent direction, its atoms are relaxed, and the elastic constants are read from the stresses, in the ground state's own method and magnetic order. The moduli are Hill's means for a dense polycrystal at 0 K. They say how a perfect crystal gives at first, and nothing of when it yields or breaks. Our DFT code, VASP or ABINIT gives the forces and stresses, and our own scripts fit the constants to them. Outside our DFT code they also relax the atoms, and they correct VASP's stress for its cutoff."}, "notes": ["VASP strained the relaxed crystal, in optB86b-vdW."], "structure": {"cell": {"a": 6.716}, "sites": [["Gd", "4a", 0, 0, 0], ["Pd", "4c", 0.25, 0.25, 0.25], ["Bi", "4b", 0.5, 0.5, 0.5]], "relaxed_in": "optB86b-vdW", "starting_structure": "a calculated one from the Materials Project"}, "values": {"bulk_modulus_in_GPa": 82, "shear_modulus_in_GPa": 37, "Young's_modulus_in_GPa": 97}, "notes_on_the_results": {"notes": ["Elastic constants in GPa (atoms relaxed under strains of about 2%, averaged over magnetic domains): C₁₁ = 132, C₁₂ = 56.7, C₄₄ = 36.9.", "A polycrystal, by Hill's mean: bulk modulus 81.7 GPa, shear modulus 37.1 GPa, Young's modulus 96.7 GPa, Poisson's ratio 0.30."]}, "run_times": {"this_calculation": ["The learned potential PET-OMat, finite-difference Hessian to precondition DFT's relaxation, 5 runs (6 atoms): 8 to 9 s each on 4 vCPUs (AMD EPYC), summing to 43 s.", "VASP, optB86b-vdW relaxation in a fixed cell for the elastic constants, 5 runs (6 atoms, 14×14×14 k-mesh, spin-polarised): from 26 min (2 steps) to 2.3 h (3 steps) on 16 vCPUs, summing to 8.3 h.", "Together these used 133 vCPU-hours."]}}